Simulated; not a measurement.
{"series": "on several surfaces: first SiH₂I₂ binds at X–H and loses I as HI; and in this step the grafted group loses I as HI to another X–H", "what_changes": "the surface", "about": "These values are gathered from the members' own records, and the series may have further members that aren't given here. A pair of members is compared in the methods that have both. The methods disagree on it if two put it in opposite orders, each by more than any stated margin, and it's otherwise too close to tell if one is within that margin. Signs are counted likewise. A percentage is null where the mean size is within the margin. Agreement between methods doesn't show that they're right.", "quantities": [{"quantity": "the barrier from the lowest earlier minimum on the surface to the saddle, in eV", "methods_and_checks": [{"for": ["amorphous InGaZnO₄ with 6.9 OH per nm²", "hydroxylated α-Al₂O₃(0001), with 15.3 bridging OH per nm²"], "about": "Plane-wave PAW DFT on slabs in the DFT code, with no zero-point terms. A learned potential proposed the structures, r²SCAN+rVV10 converged them, and any other method is a single point on those. This sort of step missed our check against measurements. Against 4 measured apparent activation energies, of silanes with silica's OH and of water with Al–CH₃, with zero-point terms added, r²SCAN+rVV10 was off by 0.27 eV on average (31% of their mean size), and too low in 2. On the same structures the error was 0.26 eV (30%) in HSE06-D3(BJ), 0.28 eV (33%) in rev-vdW-DF2, 0.48 eV (56%) in RPBE. Of 5 differences over 0.3 eV between those cases, r²SCAN+rVV10 had the right sign in 3, and was off by 0.45 eV (55%) on average. One reference was measured in supercritical CO₂, and one is our slope through two measured rates. No barrier of a metal precursor, or on a nitride, was checked. As a rough test of energies, one molecule's ligand exchanges in r²SCAN+rVV10 released this share of a whole cycle's measured heat, which includes the film's condensation: 72% for Al₂O₃. RPBE has no dispersion term, so can put a state that dispersion binds, as it does a large adsorbed molecule, far too high. The methods' agreement is therefore also counted without it."}, {"for": ["amorphous SiO₂ with 4.1 OH per nm²", "β-Si₃N₄(0001) with 6.0 NH₂ and 6.0 NH per nm²"], "about": "Plane-wave PAW DFT on slabs in the DFT code, with no zero-point terms. A learned potential proposed the structures, r²SCAN+rVV10 converged them, and any other method is a single point on those. This sort of step missed our check against measurements. Against 4 measured apparent activation energies, of silanes with silica's OH and of water with Al–CH₃, with zero-point terms added, r²SCAN+rVV10 was off by 0.27 eV on average (31% of their mean size), and too low in 2. On the same structures the error was 0.26 eV (30%) in HSE06-D3(BJ), 0.28 eV (33%) in rev-vdW-DF2, 0.48 eV (56%) in RPBE. Of 5 differences over 0.3 eV between those cases, r²SCAN+rVV10 had the right sign in 3, and was off by 0.45 eV (55%) on average. One reference was measured in supercritical CO₂, and one is our slope through two measured rates. No barrier of a metal precursor, or on a nitride, was checked. As a rough test of energies, one molecule's ligand exchanges in r²SCAN+rVV10 released this share of a whole cycle's measured heat, which includes the film's condensation: 72% for Al₂O₃. RPBE has no dispersion term, so can put a state that dispersion binds, as it does a large adsorbed molecule, far too high. The methods' agreement is therefore also counted without it. A value “on a cluster” is a hybrid's on the slab, corrected to the named method on a cluster that is cut from it, and so isn't independent of that hybrid's."}], "members": [{"member": "amorphous InGaZnO₄ with 6.9 OH per nm²", "note": "Its own record lists a doubt. It lies at whichever site of one amorphous patch its own search chose, so a difference from another member can be that of their sites. Its saddle is very loose, or another motion's.", "r²SCAN+rVV10": 0.61, "HSE06-D3(BJ)": 0.59, "rev-vdW-DF2": 0.54, "RPBE": 0.74, "ωB97M-V": 0.55}, {"member": "amorphous SiO₂ with 4.1 OH per nm²", "note": "Its first exchange was kept to paired silanols, and so may be at another site than that exchange's own record has. It lies at whichever site of one amorphous patch its own search chose, so a difference from another member can be that of their sites.", "r²SCAN+rVV10": 0.71, "CCSD(T) on a cluster": 0.88, "HSE06-D3(BJ)": 0.73, "rev-vdW-DF2": 0.69, "RPBE": 0.88, "ωB97M-V": 0.82}, {"member": "hydroxylated α-Al₂O₃(0001), with 15.3 bridging OH per nm²", "note": "Only a part of the step has a saddle."}, {"member": "β-Si₃N₄(0001) with 6.0 NH₂ and 6.0 NH per nm²", "r²SCAN+rVV10": 0.74, "CCSD(T) on a cluster": 0.75, "HSE06-D3(BJ)": 0.66, "rev-vdW-DF2": 0.8, "RPBE": 1.16, "ωB97M-V": 0.66}], "agreement": {"margin": 0.03, "all methods but RPBE and CCSD(T) on a cluster": {"on_each_member's_sign": {"agree": 3, "disagree": 0}, "on_each_pair's_order": {"agree": 2, "disagree": 1}}, "all methods": {"on_each_member's_sign": {"agree": 3, "disagree": 0}, "on_each_pair's_order": {"agree": 2, "disagree": 1}}, "HSE06-D3(BJ) against r²SCAN+rVV10": {"on_each_member's_sign": {"agree": 3, "disagree": 0}, "on_each_pair's_order": {"agree": 2, "disagree": 0, "too_close_to_tell": 1}, "mean_difference": -0.0267, "mean_absolute_difference_as_percent_of_the_mean_size": 5.8, "mean_absolute_difference_in_changes_between_members_as_percent_of_their_mean_size": 76.9}, "rev-vdW-DF2 against r²SCAN+rVV10": {"on_each_member's_sign": {"agree": 3, "disagree": 0}, "on_each_pair's_order": {"agree": 2, "disagree": 0, "too_close_to_tell": 1}, "mean_difference": -0.01, "mean_absolute_difference_as_percent_of_the_mean_size": 7.3, "mean_absolute_difference_in_changes_between_members_as_percent_of_their_mean_size": 100.0}, "ωB97M-V against r²SCAN+rVV10": {"on_each_member's_sign": {"agree": 3, "disagree": 0}, "on_each_pair's_order": {"agree": 2, "disagree": 0, "too_close_to_tell": 1}, "mean_difference": -0.01, "mean_absolute_difference_as_percent_of_the_mean_size": 12.1, "mean_absolute_difference_in_changes_between_members_as_percent_of_their_mean_size": 146.2}, "RPBE against r²SCAN+rVV10": {"on_each_member's_sign": {"agree": 3, "disagree": 0}, "on_each_pair's_order": {"agree": 2, "disagree": 0, "too_close_to_tell": 1}, "mean_difference": 0.24, "mean_absolute_difference_as_percent_of_the_mean_size": 35.0, "mean_absolute_difference_in_changes_between_members_as_percent_of_their_mean_size": 223.1}, "CCSD(T) on a cluster against r²SCAN+rVV10": {"on_each_member's_sign": {"agree": 2, "disagree": 0}, "on_each_pair's_order": {"agree": 0, "disagree": 0, "too_close_to_tell": 1}, "mean_difference": 0.09, "mean_absolute_difference_as_percent_of_the_mean_size": 12.4, "mean_absolute_difference_in_changes_between_members_as_percent_of_their_mean_size": 533.3}}}, {"quantity": "the largest rise on the whole way from the reactants to the products, any desorption included, in eV", "methods_and_checks": [{"for": ["amorphous InGaZnO₄ with 6.9 OH per nm²", "hydroxylated α-Al₂O₃(0001), with 15.3 bridging OH per nm²"], "about": "Plane-wave PAW DFT on slabs in the DFT code, with no zero-point terms. A learned potential proposed the structures, r²SCAN+rVV10 converged them, and any other method is a single point on those. This sort of step missed our check against measurements. Against 4 measured apparent activation energies, of silanes with silica's OH and of water with Al–CH₃, with zero-point terms added, r²SCAN+rVV10 was off by 0.27 eV on average (31% of their mean size), and too low in 2. On the same structures the error was 0.26 eV (30%) in HSE06-D3(BJ), 0.28 eV (33%) in rev-vdW-DF2, 0.48 eV (56%) in RPBE. Of 5 differences over 0.3 eV between those cases, r²SCAN+rVV10 had the right sign in 3, and was off by 0.45 eV (55%) on average. One reference was measured in supercritical CO₂, and one is our slope through two measured rates. No barrier of a metal precursor, or on a nitride, was checked. As a rough test of energies, one molecule's ligand exchanges in r²SCAN+rVV10 released this share of a whole cycle's measured heat, which includes the film's condensation: 72% for Al₂O₃. RPBE has no dispersion term, so can put a state that dispersion binds, as it does a large adsorbed molecule, far too high. The methods' agreement is therefore also counted without it."}, {"for": ["amorphous SiO₂ with 4.1 OH per nm²", "β-Si₃N₄(0001) with 6.0 NH₂ and 6.0 NH per nm²"], "about": "Plane-wave PAW DFT on slabs in the DFT code, with no zero-point terms. A learned potential proposed the structures, r²SCAN+rVV10 converged them, and any other method is a single point on those. This sort of step missed our check against measurements. Against 4 measured apparent activation energies, of silanes with silica's OH and of water with Al–CH₃, with zero-point terms added, r²SCAN+rVV10 was off by 0.27 eV on average (31% of their mean size), and too low in 2. On the same structures the error was 0.26 eV (30%) in HSE06-D3(BJ), 0.28 eV (33%) in rev-vdW-DF2, 0.48 eV (56%) in RPBE. Of 5 differences over 0.3 eV between those cases, r²SCAN+rVV10 had the right sign in 3, and was off by 0.45 eV (55%) on average. One reference was measured in supercritical CO₂, and one is our slope through two measured rates. No barrier of a metal precursor, or on a nitride, was checked. As a rough test of energies, one molecule's ligand exchanges in r²SCAN+rVV10 released this share of a whole cycle's measured heat, which includes the film's condensation: 72% for Al₂O₃. RPBE has no dispersion term, so can put a state that dispersion binds, as it does a large adsorbed molecule, far too high. The methods' agreement is therefore also counted without it. A value “on a cluster” is a hybrid's on the slab, corrected to the named method on a cluster that is cut from it, and so isn't independent of that hybrid's."}], "members": [{"member": "amorphous InGaZnO₄ with 6.9 OH per nm²", "note": "Its own record lists a doubt. It lies at whichever site of one amorphous patch its own search chose, so a difference from another member can be that of their sites.", "r²SCAN+rVV10": 0.99, "HSE06-D3(BJ)": 1.08, "rev-vdW-DF2": 0.85, "RPBE": 0.74, "ωB97M-V": 0.95}, {"member": "amorphous SiO₂ with 4.1 OH per nm²", "note": "Its first exchange was kept to paired silanols, and so may be at another site than that exchange's own record has. It lies at whichever site of one amorphous patch its own search chose, so a difference from another member can be that of their sites.", "r²SCAN+rVV10": 0.71, "CCSD(T) on a cluster": 0.88, "HSE06-D3(BJ)": 0.73, "rev-vdW-DF2": 0.69, "RPBE": 0.88, "ωB97M-V": 0.82}, {"member": "hydroxylated α-Al₂O₃(0001), with 15.3 bridging OH per nm²", "note": "Its own record lists a doubt.", "r²SCAN+rVV10": 1.02, "HSE06-D3(BJ)": 1.15, "rev-vdW-DF2": 0.91, "ωB97M-V": 0.95}, {"member": "β-Si₃N₄(0001) with 6.0 NH₂ and 6.0 NH per nm²", "r²SCAN+rVV10": 1.08, "CCSD(T) on a cluster": 0.93, "HSE06-D3(BJ)": 1.19, "rev-vdW-DF2": 1.03, "RPBE": 1.16, "ωB97M-V": 0.97}], "agreement": {"margin": 0.03, "all methods but RPBE and CCSD(T) on a cluster": {"on_each_member's_sign": {"agree": 4, "disagree": 0}, "on_each_pair's_order": {"agree": 3, "disagree": 0, "too_close_to_tell": 3}}, "all methods": {"on_each_member's_sign": {"agree": 4, "disagree": 0}, "on_each_pair's_order": {"agree": 2, "disagree": 1, "too_close_to_tell": 3}}, "HSE06-D3(BJ) against r²SCAN+rVV10": {"on_each_member's_sign": {"agree": 4, "disagree": 0}, "on_each_pair's_order": {"agree": 5, "disagree": 0, "too_close_to_tell": 1}, "mean_difference": 0.0875, "mean_absolute_difference_as_percent_of_the_mean_size": 9.2, "mean_absolute_difference_in_changes_between_members_as_percent_of_their_mean_size": 30.7}, "rev-vdW-DF2 against r²SCAN+rVV10": {"on_each_member's_sign": {"agree": 4, "disagree": 0}, "on_each_pair's_order": {"agree": 5, "disagree": 0, "too_close_to_tell": 1}, "mean_difference": -0.08, "mean_absolute_difference_as_percent_of_the_mean_size": 8.4, "mean_absolute_difference_in_changes_between_members_as_percent_of_their_mean_size": 36.8}, "ωB97M-V against r²SCAN+rVV10": {"on_each_member's_sign": {"agree": 4, "disagree": 0}, "on_each_pair's_order": {"agree": 3, "disagree": 0, "too_close_to_tell": 3}, "mean_difference": -0.0275, "mean_absolute_difference_as_percent_of_the_mean_size": 8.7, "mean_absolute_difference_in_changes_between_members_as_percent_of_their_mean_size": 60.5}, "RPBE against r²SCAN+rVV10": {"on_each_member's_sign": {"agree": 3, "disagree": 0}, "on_each_pair's_order": {"agree": 2, "disagree": 1}, "mean_difference": 0.0, "mean_absolute_difference_as_percent_of_the_mean_size": 18.0, "mean_absolute_difference_in_changes_between_members_as_percent_of_their_mean_size": 113.5}, "CCSD(T) on a cluster against r²SCAN+rVV10": {"on_each_member's_sign": {"agree": 2, "disagree": 0}, "on_each_pair's_order": {"agree": 1, "disagree": 0}, "mean_difference": 0.01, "mean_absolute_difference_as_percent_of_the_mean_size": 17.9, "mean_absolute_difference_in_changes_between_members_as_percent_of_their_mean_size": 86.5}}}, {"quantity": "the reaction energy, in eV", "methods_and_checks": [{"for": ["amorphous InGaZnO₄ with 6.9 OH per nm²", "hydroxylated α-Al₂O₃(0001), with 15.3 bridging OH per nm²"], "about": "Plane-wave PAW DFT on slabs in the DFT code, with no zero-point terms. A learned potential proposed the structures, r²SCAN+rVV10 converged them, and any other method is a single point on those. This sort of step missed our check against measurements. Against 4 measured apparent activation energies, of silanes with silica's OH and of water with Al–CH₃, with zero-point terms added, r²SCAN+rVV10 was off by 0.27 eV on average (31% of their mean size), and too low in 2. On the same structures the error was 0.26 eV (30%) in HSE06-D3(BJ), 0.28 eV (33%) in rev-vdW-DF2, 0.48 eV (56%) in RPBE. Of 5 differences over 0.3 eV between those cases, r²SCAN+rVV10 had the right sign in 3, and was off by 0.45 eV (55%) on average. One reference was measured in supercritical CO₂, and one is our slope through two measured rates. No barrier of a metal precursor, or on a nitride, was checked. As a rough test of energies, one molecule's ligand exchanges in r²SCAN+rVV10 released this share of a whole cycle's measured heat, which includes the film's condensation: 72% for Al₂O₃. RPBE has no dispersion term, so can put a state that dispersion binds, as it does a large adsorbed molecule, far too high. The methods' agreement is therefore also counted without it."}, {"for": ["amorphous SiO₂ with 4.1 OH per nm²", "β-Si₃N₄(0001) with 6.0 NH₂ and 6.0 NH per nm²"], "about": "Plane-wave PAW DFT on slabs in the DFT code, with no zero-point terms. A learned potential proposed the structures, r²SCAN+rVV10 converged them, and any other method is a single point on those. This sort of step missed our check against measurements. Against 4 measured apparent activation energies, of silanes with silica's OH and of water with Al–CH₃, with zero-point terms added, r²SCAN+rVV10 was off by 0.27 eV on average (31% of their mean size), and too low in 2. On the same structures the error was 0.26 eV (30%) in HSE06-D3(BJ), 0.28 eV (33%) in rev-vdW-DF2, 0.48 eV (56%) in RPBE. Of 5 differences over 0.3 eV between those cases, r²SCAN+rVV10 had the right sign in 3, and was off by 0.45 eV (55%) on average. One reference was measured in supercritical CO₂, and one is our slope through two measured rates. No barrier of a metal precursor, or on a nitride, was checked. As a rough test of energies, one molecule's ligand exchanges in r²SCAN+rVV10 released this share of a whole cycle's measured heat, which includes the film's condensation: 72% for Al₂O₃. RPBE has no dispersion term, so can put a state that dispersion binds, as it does a large adsorbed molecule, far too high. The methods' agreement is therefore also counted without it. A value “on a cluster” is a hybrid's on the slab, corrected to the named method on a cluster that is cut from it, and so isn't independent of that hybrid's."}], "members": [{"member": "amorphous InGaZnO₄ with 6.9 OH per nm²", "note": "Its own record lists a doubt. It lies at whichever site of one amorphous patch its own search chose, so a difference from another member can be that of their sites.", "r²SCAN+rVV10": 0.35, "HSE06-D3(BJ)": 0.52, "rev-vdW-DF2": 0.34, "RPBE": 0.0, "ωB97M-V": 0.35}, {"member": "amorphous SiO₂ with 4.1 OH per nm²", "note": "Its first exchange was kept to paired silanols, and so may be at another site than that exchange's own record has. It lies at whichever site of one amorphous patch its own search chose, so a difference from another member can be that of their sites.", "r²SCAN+rVV10": 0.21, "CCSD(T) on a cluster": 0.08, "HSE06-D3(BJ)": 0.31, "rev-vdW-DF2": 0.16, "RPBE": 0.0, "ωB97M-V": 0.16}, {"member": "hydroxylated α-Al₂O₃(0001), with 15.3 bridging OH per nm²", "note": "Its own record lists a doubt.", "r²SCAN+rVV10": 0.62, "HSE06-D3(BJ)": 0.75, "rev-vdW-DF2": 0.53, "RPBE": 0.17, "ωB97M-V": 0.56}, {"member": "β-Si₃N₄(0001) with 6.0 NH₂ and 6.0 NH per nm²", "r²SCAN+rVV10": 1.08, "CCSD(T) on a cluster": 0.93, "HSE06-D3(BJ)": 1.12, "rev-vdW-DF2": 1.03, "RPBE": 0.99, "ωB97M-V": 0.95}], "agreement": {"margin": 0.03, "all methods but RPBE and CCSD(T) on a cluster": {"on_each_member's_sign": {"agree": 4, "disagree": 0}, "on_each_pair's_order": {"agree": 6, "disagree": 0}}, "all methods": {"on_each_member's_sign": {"agree": 2, "disagree": 0, "too_close_to_tell": 2}, "on_each_pair's_order": {"agree": 5, "disagree": 0, "too_close_to_tell": 1}}, "HSE06-D3(BJ) against r²SCAN+rVV10": {"on_each_member's_sign": {"agree": 4, "disagree": 0}, "on_each_pair's_order": {"agree": 6, "disagree": 0}, "mean_difference": 0.11, "mean_absolute_difference_as_percent_of_the_mean_size": 19.5, "mean_absolute_difference_in_changes_between_members_as_percent_of_their_mean_size": 14.6}, "rev-vdW-DF2 against r²SCAN+rVV10": {"on_each_member's_sign": {"agree": 4, "disagree": 0}, "on_each_pair's_order": {"agree": 6, "disagree": 0}, "mean_difference": -0.05, "mean_absolute_difference_as_percent_of_the_mean_size": 8.8, "mean_absolute_difference_in_changes_between_members_as_percent_of_their_mean_size": 8.3}, "ωB97M-V against r²SCAN+rVV10": {"on_each_member's_sign": {"agree": 4, "disagree": 0}, "on_each_pair's_order": {"agree": 6, "disagree": 0}, "mean_difference": -0.06, "mean_absolute_difference_as_percent_of_the_mean_size": 10.6, "mean_absolute_difference_in_changes_between_members_as_percent_of_their_mean_size": 13.9}, "RPBE against r²SCAN+rVV10": {"on_each_member's_sign": {"agree": 2, "disagree": 0, "too_close_to_tell": 2}, "on_each_pair's_order": {"agree": 5, "disagree": 0, "too_close_to_tell": 1}, "mean_difference": -0.275, "mean_absolute_difference_as_percent_of_the_mean_size": 48.7, "mean_absolute_difference_in_changes_between_members_as_percent_of_their_mean_size": 42.4}, "CCSD(T) on a cluster against r²SCAN+rVV10": {"on_each_member's_sign": {"agree": 2, "disagree": 0}, "on_each_pair's_order": {"agree": 1, "disagree": 0}, "mean_difference": -0.14, "mean_absolute_difference_as_percent_of_the_mean_size": 21.7, "mean_absolute_difference_in_changes_between_members_as_percent_of_their_mean_size": 2.3}}}]}